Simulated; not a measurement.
{"material": "amorphous SiO₂/largely crystalline HfO₂ with an oxide layer of 75% La and 25% Li", "family": "dipole layers between amorphous silica and largely crystalline hafnia", "design": {"dopant": "La", "codopant": "Li", "share": 25}, "added_cations_1e14_per_cm2": {"La": 5.44, "Li": 1.81}, "method": "Learned potentials made this structure. NEP89 quenched the two films, and PET-MAD relaxed them, and then, with every mass set to 25 u, melted the middle of the stack at 5000 K, held it at 3200 K for 4.5 ps, cooled it to 1400 K in 9 ps and then to 100 K, and relaxed it. r²SCAN at 500 eV (PAW, Γ point, dipole correction) then relaxed it for up to 12 steps, towards 0.12 eV/Å. Atoms tagged 0 stayed where the potentials put them, and those tagged 2 moved as one body. The undoped stacks' and crystalline oxides' values were calculated beforehand in the DFT code, with the same PAW files. A threshold shift is the vacuum step of a blank, which is the same stack with a layer of HfO₂, less this stack's.", "check_against_measurements": "This method missed its check: for six elements, differences between mean shifts were 0.32 V off, where 0.25 was allowed and predicting no change gives 0.44. That supports a large change's direction, and not its size. The other quantities are unchecked. No measured shift was compared for Li.", "limits": "There is no silicon channel, gate metal or fixed charge, and the layer was put at the interface by hand. The potentials have no explicit long-range electrostatics. PET-MAD's energies favour large dipoles more than r²SCAN's do, so it probably exaggerates differences between layers. The slab's free faces can set its gap. The melt's height is fixed by an assumed volume for each oxide, which the added thickness mostly repeats.", "note": "This is one small glass. Its step scatters from glass to glass by 0.6 to 1.2 V, depending on the layer, so only the mean of many is a prediction. A state's shares are as the DFT code divides it among the atoms, and another division would give other shares.", "zero_of_the_shifts": "The blank only adds HfO₂ to HfO₂, which should shift nothing, yet its vacuum step lies 0.26 ± 0.05 V from that of the stack with no layer, for an unknown cause. So the zero of these shifts is unsure by about that much, and those from the blank were mostly more negative than the measured ones.", "threshold_shift_of_all_cells_V": {"mean": -0.738, "standard_error": 0.068, "cells": 127, "mean_from_the_stack_with_no_layer": -0.471}, "r2SCAN": {"vacuum_step_hafnia_less_silica_eV": -0.979, "slab_gap_eV": 4.224, "highest_filled_state_shares": {"Si": 0.02, "O": 0.94, "Hf": 0.01, "La": 0.03, "Li": 0.0}, "lowest_empty_state_shares": {"Si": 0.0, "O": 0.4, "Hf": 0.6, "La": 0.0, "Li": 0.0}, "threshold_shift_V": -0.627, "largest_force_left_eV_per_angstrom": 0.113, "dopants": {"La": {"effective_coordination_number": 5.23, "oxygen_bond_angstrom": 2.406, "share_of_its_oxygens_on_Si": 0.46, "share_of_its_oxygens_on_Hf": 0.64}, "Li": {"effective_coordination_number": 2.56, "oxygen_bond_angstrom": 1.984, "share_of_its_oxygens_on_Si": 1.0, "share_of_its_oxygens_on_Hf": 0.0}}, "Si_O_Si_bridges": 42, "oxygens_on_one_Si": 12, "O_O_bonds": 0}, "structure_from_the_learned_potentials": {"cell_angstrom": [10.5, 10.5, 29.0], "elements": "Si Si O O Si O O Si O Si Si Si O O O O Si Si O O O O Si O O O O O Si O Si O O O O O Si O Si O Si O O O O O O O O O Si O Si Si Si Si O Si O O O O O Si Si O O O O O O Si O Hf O Hf O O O O O O O O O Hf O Hf Hf O O O O O O Hf Hf O Hf Hf O O O O O O Hf Hf O Hf Hf Hf O O Hf O Hf O O Hf O Hf O O Hf Hf O Hf O O O O O O Hf O O O O Hf O Hf O O O La O La O O La La O O La La O Li O Li O O", "tags": "011000010001101000101101010110100101011010111000000101110001111011010101222121111121211212211212111121122221112122212222222212112221112211221111111111111111111111", "positions_angstrom": [[4.136, 7.156, 6.262], [6.432, 1.967, 11.186], [8.668, 7.635, 14.658], [8.192, 3.64, 8.58], [0.783, 10.255, 5.914], [3.46, 0.611, 8.946], [5.888, 6.121, 8.48], [1.983, 8.128, 13.686], [10.328, 5.417, 7.858], [1.398, 2.364, 6.407], [1.23, 7.497, 5.833], [7.432, 10.434, 13.078], [7.689, 2.971, 11.214], [1.045, 3.868, 5.983], [3.288, 2.911, 10.72], [9.166, 0.664, 8.779], [3.33, 0.616, 7.338], [4.938, 7.411, 8.877], [2.828, 9.446, 14.042], [4.761, 0.127, 6.799], [2.922, 1.83, 13.35], [6.165, 9.723, 13.766], [5.347, 4.935, 7.458], [3.366, 0.359, 11.405], [4.253, 4.158, 8.367], [7.045, 0.471, 11.505], [7.31, 9.97, 7.015], [1.45, 6.556, 9.782], [8.732, 6.78, 10.746], [4.71, 5.647, 6.142], [8.666, 3.676, 10.122], [0.608, 2.029, 7.788], [0.932, 1.259, 5.278], [1.033, 0.758, 10.083], [3.703, 7.352, 7.82], [5.19, 4.663, 10.847], [5.804, 9.42, 7.083], [5.259, 2.074, 12.336], [9.428, 8.111, 13.298], [8.168, 1.87, 6.633], [10.47, 1.579, 9.206], [9.794, 10.191, 6.51], [9.626, 7.081, 12.069], [2.128, 6.903, 14.701], [2.17, 8.999, 9.975], [0.265, 6.257, 5.389], [1.03, 7.616, 7.462], [5.348, 8.243, 6.015], [2.071, 10.156, 6.932], [5.714, 8.797, 8.587], [7.937, 3.423, 7.006], [10.05, 2.826, 10.128], [8.584, 0.428, 7.257], [2.488, 0.058, 10.1], [4.564, 3.563, 9.887], [2.48, 7.541, 10.569], [6.418, 3.913, 6.83], [10.377, 4.962, 6.296], [2.784, 7.264, 5.405], [4.138, 7.317, 10.302], [8.066, 0.964, 14.148], [8.85, 5.188, 10.551], [8.587, 9.358, 12.65], [0.256, 6.779, 8.627], [3.64, 1.889, 11.961], [7.261, 7.415, 10.836], [2.973, 2.084, 6.709], [9.495, 7.428, 9.405], [0.846, 8.879, 5.062], [2.414, 7.5, 12.179], [8.918, 4.305, 6.052], [1.87, 2.452, 15.665], [3.538, 0.336, 23.873], [10.158, 7.333, 22.41], [6.024, 2.084, 22.11], [8.692, 5.573, 19.861], [6.022, 5.583, 22.117], [4.704, 7.317, 20.263], [4.538, 9.011, 18.223], [7.454, 4.09, 19.633], [4.642, 3.895, 20.215], [0.423, 8.683, 13.624], [0.773, 9.082, 22.118], [9.396, 2.895, 17.978], [0.77, 5.584, 22.123], [0.776, 7.301, 18.63], [1.077, 3.694, 16.458], [2.245, 2.084, 23.502], [5.566, 0.332, 18.425], [8.786, 3.832, 23.878], [8.747, 2.089, 21.914], [4.241, 1.912, 18.259], [9.532, 0.367, 20.064], [3.5, 2.091, 21.918], [5.223, 6.033, 14.777], [10.158, 3.834, 22.407], [3.009, 2.028, 19.829], [2.155, 3.941, 19.876], [0.672, 3.97, 18.419], [8.681, 2.274, 19.707], [6.023, 9.083, 22.114], [1.272, 2.024, 18.638], [9.979, 3.883, 20.306], [3.498, 9.082, 21.921], [3.536, 3.833, 23.876], [8.744, 5.582, 21.922], [2.244, 5.582, 23.506], [3.211, 9.036, 19.802], [4.605, 0.245, 20.294], [8.701, 8.998, 19.766], [2.244, 9.082, 23.505], [0.87, 0.184, 17.846], [8.787, 0.336, 23.868], [8.785, 7.333, 23.88], [7.493, 9.082, 23.502], [9.977, 7.375, 20.304], [10.161, 0.334, 22.401], [6.345, 3.832, 23.928], [3.495, 5.582, 21.92], [7.495, 2.084, 23.498], [3.535, 7.332, 23.875], [4.911, 0.334, 22.404], [6.348, 0.335, 23.928], [1.095, 3.832, 23.934], [3.437, 5.556, 19.771], [7.493, 5.582, 23.505], [7.464, 7.155, 19.697], [7.158, 5.975, 15.195], [1.098, 0.334, 23.928], [1.095, 7.335, 23.938], [6.345, 7.334, 23.93], [6.88, 7.384, 16.745], [9.932, 5.706, 18.277], [9.839, 8.79, 18.142], [4.907, 3.833, 22.402], [8.747, 9.08, 21.92], [2.055, 0.156, 19.852], [4.762, 5.786, 18.096], [0.773, 2.085, 22.114], [4.908, 7.331, 22.404], [9.737, 0.49, 16.688], [5.888, 7.513, 18.479], [6.977, 1.633, 18.959], [2.073, 0.931, 16.357], [2.145, 7.291, 20.102], [3.246, 5.438, 15.909], [7.425, 5.565, 13.312], [5.627, 6.276, 12.315], [2.03, 5.729, 18.064], [7.401, 4.262, 16.149], [9.182, 2.532, 15.575], [7.992, 9.503, 16.165], [3.377, 3.081, 15.58], [0.709, 2.154, 14.556], [4.363, 0.482, 14.777], [5.919, 3.633, 18.015], [1.892, 8.884, 18.018], [1.426, 0.585, 13.692], [5.645, 2.274, 9.785], [7.345, 9.272, 10.464], [6.01, 0.399, 16.477], [7.106, 9.411, 18.62]]}, "structure_after_r2SCAN": {"cell_angstrom": [10.5, 10.5, 29.0], "elements": "Si Si O O Si O O Si O Si Si Si O O O O Si Si O O O O Si O O O O O Si O Si O O O O O Si O Si O Si O O O O O O O O O Si O Si Si Si Si O Si O O O O O Si Si O O O O O O Si O Hf O Hf O O O O O O O O O Hf O Hf Hf O O O O O O Hf Hf O Hf Hf O O O O O O Hf Hf O Hf Hf Hf O O Hf O Hf O O Hf O Hf O O Hf Hf O Hf O O O O O O Hf O O O O Hf O Hf O O O La O La O O La La O O La La O Li O Li O O", "tags": "011000010001101000101101010110100101011010111000000101110001111011010101222121111121211212211212111121122221112122212222222212112221112211221111111111111111111111", "positions_angstrom": [[4.136, 7.156, 6.262], [6.4, 2.075, 11.162], [8.807, 7.982, 14.539], [8.192, 3.64, 8.58], [0.783, 10.255, 5.914], [3.46, 0.611, 8.946], [5.888, 6.121, 8.48], [1.987, 8.237, 13.621], [10.328, 5.417, 7.858], [1.398, 2.364, 6.407], [1.23, 7.497, 5.833], [7.565, 10.639, 12.987], [7.626, 3.124, 11.196], [1.045, 3.868, 5.983], [3.245, 2.902, 10.713], [9.166, 0.664, 8.779], [3.33, 0.616, 7.338], [4.938, 7.411, 8.877], [3.017, 9.366, 14.086], [4.761, 0.127, 6.799], [2.894, 1.796, 13.352], [6.371, 9.925, 13.788], [5.347, 4.935, 7.458], [3.366, 0.358, 11.4], [4.253, 4.158, 8.367], [7.077, 0.616, 11.445], [7.31, 9.97, 7.015], [1.45, 6.546, 9.778], [8.779, 6.832, 10.734], [4.71, 5.647, 6.142], [8.676, 3.731, 10.116], [0.608, 2.029, 7.788], [0.932, 1.259, 5.278], [1.033, 0.767, 10.081], [3.703, 7.352, 7.82], [5.121, 4.675, 10.862], [5.804, 9.42, 7.083], [5.228, 2.11, 12.324], [9.542, 8.368, 13.148], [8.168, 1.87, 6.633], [10.464, 1.584, 9.208], [9.794, 10.191, 6.51], [9.718, 7.243, 12.002], [1.819, 7.027, 14.648], [2.156, 9.002, 9.952], [0.265, 6.257, 5.389], [1.03, 7.616, 7.462], [5.348, 8.243, 6.015], [2.071, 10.156, 6.932], [5.714, 8.797, 8.587], [7.937, 3.423, 7.006], [10.019, 2.816, 10.144], [8.584, 0.428, 7.257], [2.484, 0.058, 10.097], [4.516, 3.582, 9.89], [2.471, 7.549, 10.554], [6.418, 3.913, 6.83], [10.377, 4.962, 6.296], [2.784, 7.264, 5.405], [4.124, 7.321, 10.287], [8.279, 1.185, 13.978], [8.952, 5.236, 10.548], [8.664, 9.548, 12.415], [0.256, 6.779, 8.627], [3.61, 1.89, 11.956], [7.314, 7.475, 10.801], [2.973, 2.084, 6.709], [9.505, 7.468, 9.367], [0.846, 8.879, 5.062], [2.432, 7.534, 12.163], [8.918, 4.305, 6.052], [1.98, 2.885, 15.377], [3.662, 0.864, 23.695], [10.282, 7.861, 22.232], [6.148, 2.612, 21.932], [8.83, 6.085, 19.687], [6.146, 6.111, 21.939], [4.819, 7.863, 20.089], [4.648, 9.543, 18.017], [7.602, 4.588, 19.505], [4.761, 4.423, 20.057], [0.53, 9.015, 13.408], [0.897, 9.61, 21.939], [9.519, 3.394, 17.793], [0.895, 6.112, 21.945], [0.896, 7.804, 18.432], [1.266, 4.1, 16.296], [2.369, 2.612, 23.324], [5.701, 0.86, 18.255], [8.911, 4.36, 23.7], [8.872, 2.617, 21.736], [4.359, 2.435, 18.071], [9.665, 0.871, 19.876], [3.624, 2.619, 21.74], [5.312, 6.45, 14.638], [10.282, 4.362, 22.228], [3.132, 2.532, 19.654], [2.283, 4.442, 19.681], [0.799, 4.464, 18.219], [8.82, 2.786, 19.531], [6.147, 9.611, 21.936], [1.396, 2.513, 18.467], [10.125, 4.397, 20.121], [3.623, 9.61, 21.743], [3.66, 4.361, 23.698], [8.869, 6.11, 21.743], [2.368, 6.11, 23.328], [3.329, 9.556, 19.619], [4.727, 0.769, 20.109], [8.825, 9.5, 19.59], [2.368, 9.61, 23.327], [0.972, 0.695, 17.677], [8.911, 0.864, 23.69], [8.909, 7.861, 23.702], [7.617, 9.61, 23.324], [10.11, 7.888, 20.121], [10.285, 0.862, 22.223], [6.47, 4.36, 23.749], [3.62, 6.11, 21.742], [7.619, 2.612, 23.32], [3.659, 7.86, 23.696], [5.035, 0.862, 22.225], [6.472, 0.863, 23.749], [1.22, 4.36, 23.755], [3.545, 6.068, 19.599], [7.617, 6.11, 23.326], [7.593, 7.652, 19.498], [7.259, 6.432, 15.072], [1.222, 0.862, 23.75], [1.219, 7.863, 23.759], [6.469, 7.862, 23.752], [6.947, 7.881, 16.581], [10.049, 6.208, 18.091], [9.932, 9.28, 17.952], [5.031, 4.361, 22.224], [8.871, 9.608, 21.741], [2.176, 0.666, 19.7], [4.872, 6.298, 17.952], [0.897, 2.613, 21.936], [5.032, 7.859, 22.226], [9.864, 0.987, 16.511], [5.994, 8.036, 18.322], [7.117, 2.143, 18.786], [2.164, 1.378, 16.12], [2.26, 7.806, 19.909], [3.308, 5.812, 15.749], [7.521, 5.848, 13.238], [5.652, 6.363, 12.24], [2.142, 6.221, 17.891], [7.504, 4.757, 16.059], [9.24, 2.99, 15.397], [8.121, 9.941, 16.031], [3.444, 3.567, 15.184], [0.726, 2.639, 14.359], [4.416, 0.526, 14.75], [6.048, 4.161, 17.911], [2.004, 9.403, 17.841], [1.267, 0.843, 13.741], [5.614, 2.32, 9.762], [7.66, 9.373, 10.616], [6.156, 0.874, 16.312], [7.209, 9.921, 18.487]]}, "run_times": ["melt and quench of 2 cells with the learned potential PET-MAD, 64 runs (162 atoms): 2,010 to 5,324 s each on 4 vCPUs (AMD EPYC, Intel Xeon).", "r²SCAN relaxation, 127 runs (162 atoms): 122 to 1,111 s each on 16 vCPUs (AMD EPYC, Intel Xeon).", "HSE06 single point, 4 runs (162 atoms): 418 to 564 s each on 16 vCPUs (AMD EPYC)."]}